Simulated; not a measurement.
{"formula": "SrGa2Si2O8", "space_group": "C2/c", "property": "point defect", "of": {"defect": "Pm on Sr's site"}, "method": {"name": "r²SCAN supercell at one k-point, searched from several starting structures in PBEsol, corrected for its size, and set against HSE06's band edges, with the 4f electrons of Pm held in the core, as many as Pm³⁺ has", "program": "VASP 6.6.1, with our DFT code for the band edges and the permittivity, and pydefect 0.10.1 for the correction", "known_error": "This sort of defect wasn't checked systematically, but donors' levels deeper than 0.1 eV were 0.4 eV from measured ones on average, and anion vacancies' 0.6 eV; any level at which the 4f shell of Pm gains or loses an electron is missing, and so is any charge that needs one; formation energies were 0.5 eV off for Schottky and Frenkel pairs, nearly all in halides, and a like calculation of neutral oxygen vacancies was 0.8 eV off."}, "notes": ["Charges from +1 to −1 were calculated, in a supercell of 104 atoms whose images lie 11.8 Å apart. There, at one mean-value k-point, away from Γ, VASP relaxed eleven defect structures with PBEsol, and then, with r²SCAN, the best at each charge that the defect held. A relaxation stops, often at its first step in the second functional, once it is predicted to gain under 4 meV more in the first or 8 meV in the second, and that gain is counted. One that runs out of steps may have up to 50 meV left. The size correction (after Kumagai and Oba) uses a static permittivity of 5.7 to 10.9 by axis.", "The 4f electrons of Pm are held in the core, so any band edge, level or trapping that they would bring is left out.", "The remaining notes are on the crystal's structure and ground state.", "A real form can lie above another if it is made at high pressure or temperature. DFT can also misrank two forms, as r²SCAN puts rutile above anatase, and hcp Co above bcc.", "The gap in r²SCAN is typically 20 to 30% too narrow, by our tests."], "caution": "Some of these results are doubtful; see the notes after them.", "values": {"host_band_gap_eV": 5.86, "stable_charges": null, "transition_levels": [{"charges": "+1/0", "above_valence_band_eV": null, "below_conduction_band_eV": null}, {"charges": "0/-1", "above_valence_band_eV": null, "below_conduction_band_eV": null}], "formation_energy_with_fermi_level_at_valence_band_top_eV": {"+1": -3.18, "0": null, "-1": 6.44}, "formation_energy_with_fermi_level_in_mid_gap_eV": -0.25, "growth_for_these_energies": {"favours_the_defect": "most", "chemical_potentials_from_elements_at_0_K_eV": {"Pm": -4.85, "Sr": -4.02}, "in_equilibrium_with": ["solid Ga₂O₃ from the Materials Project", "solid SiO₂ from the Materials Project", "solid GaO from our own calculations", "solid Pm₂Si₂O₇ (structure by analogy)"]}, "unpaired_electrons_outside_4f_shells": {"+1": 0, "0": 1, "-1": 0}}, "structure": {"cell": {"a": 13.253, "b": 13.169, "c": 8.504, "beta": 99.93}, "sites": [["Sr", "8f", 0.1842, 0.2463, 0.1993], ["Ga", "8f", 0.0799, 0.3735, 0.5242], ["Ga", "8f", 0.1301, 0.0713, 0.8804], ["Si", "8f", 0.0792, 0.1396, 0.508], ["Si", "8f", 0.1444, 0.4215, 0.9021], ["O", "8f", 0.0439, 0.1339, 0.9973], ["O", "8f", 0.059, 0.3743, 0.9977], ["O", "8f", 0.1076, 0.2503, 0.4405], ["O", "8f", 0.1189, 0.0647, 0.3795], ["O", "8f", 0.1356, 0.4568, 0.392], ["O", "8f", 0.1414, 0.1267, 0.6884], ["O", "8f", 0.1474, 0.3712, 0.729], ["O", "8f", 0.2503, 0.3751, 0.0061]], "relaxed_in": "r²SCAN", "starting_structure": "a measured one from the Crystallography Open Database"}, "ground_state": {"method": "r²SCAN", "program": "our DFT code", "energy_above_hull_meV_per_atom": 19, "magnetic_order": "none"}, "notes_on_the_results": {"notes": ["Aligned by the mean electrostatic potential, HSE06's valence-band top lies 0.83 eV below r²SCAN's, and its conduction-band bottom 0.37 eV above r²SCAN's, whose gap is 4.66 eV with the supercell's settings. Unless it is said below, a deep level stays put while those edges move, so its depth changes by that edge's shift.", "The charges' crossing (+1/−1) lies 4.81 eV above the valence-band top.", "At a charge of +1, it has 8 O at 2.38 to 2.69 Å, where Sr had 7 O at 2.44 to 2.88 Å. At a charge of −1, it has 7 O at 2.30 to 2.70 Å, where Sr had 7 O at 2.44 to 2.88 Å (of which 1 O is now 3.22 Å away), and lies 0.5 Å off the site, and one Ga atom has moved 0.8 Å away from the defect's site. At a charge of 0 the defect has the localised electron. 36% of its orbital is on one Ga, with 38% in all on four O and 10% on another Ga nearby. The first Ga's 4 bonds to O, of 1.81 to 1.88 Å, lengthen by between 0.05 and 0.22 Å. The Ga moves 0.40 Å relative to those neighbours.", "The following capture's numbers are only for information, and aren't settled, since the energy of one of its two charges isn't. At a charge of 0 the defect can capture a hole from the valence-band top, which frees 4.57 eV. The atoms then move, by 8.7 amu^½ Å in mass-weighted distance, and give 2.25 eV to phonons, so the emission peaks at 2.32 eV. Of that relaxation, 0.42 eV is the correction for the cell's size, mostly for the ions' polarisation beyond it. The motion and its forces are only those within the cell. By the forces that set off that motion, the phonons' mean energy is 52 meV, and so the Huang–Rhys factor is 43. That makes the band 0.80 eV wide at half its height in the cold, and 0.92 eV at 300 K. The two states' parabolas cross 0.60 eV up, which is the classical barrier to capture without light. Any error in HSE06's gap passes into these energies.", "At a charge of 0 the electron is loosely trapped. In our tests such ones came out up to 1.1 eV deeper than in HSE06, so that charge's energy and levels aren't settled.", "These numbers aren't settled, and are only for information. The charges that came out stable are +1, 0 and −1. With the Fermi level at the valence-band top, the formation energy came out at 1.39 eV at a charge of 0. A localised carrier's energy is from an orbital of the distorted cell without it, and moves with its band edge from r²SCAN to HSE06. Counted from the valence-band top, the runs put the level (+1/0) at 4.57 eV and the level (0/−1) at 5.05 eV.", "O₂ is taken as no richer than at 1000 K and 1 bar, and all else is at 0 K. With the Fermi level less than 3.18 eV above the valence-band top its energy is below zero, so it would form until it had pushed the Fermi level back.", "Only the nearest neighbours are listed, so longer bonds may be left out. HSE06 often makes so wide a gap too narrow, by a few tenths of an eV or, in the widest, by over 2 eV, so levels may lie further from one edge or both than is given, and one just inside the true gap may be missed. The edges' error also passes into the formation energies of charged states, and of those with a shallow or localised carrier.", "The remaining notes are on the crystal's structure and ground state.", "The crystal lies 19 meV per atom above another structure of this formula, one from the Materials Project in space group P2_1/c."]}, "run_times": {"this_property": ["Our DFT code, r²SCAN single point (52 atoms, 18 k-points): 10 s on 16 vCPUs (AMD EPYC).", "Our DFT code, HSE06 single point (52 atoms, 8 k-points): 2.1 min on 32 vCPUs (AMD EPYC).", "Our DFT code, r²SCAN single point with band energies (52 atoms, 36 k-points, bands at 4 k-points): 16 s on 16 vCPUs (AMD EPYC).", "Our DFT code, r²SCAN DFPT Γ-point phonons, permittivity and Born charges with their ground state (52 atoms, 18 k-points, further k-points of its own for the field's response): 3.8 min on 16 vCPUs (AMD EPYC).", "pydefect, finite-size charge corrections, 18 runs: 2 to 5 s each on 4 vCPUs (AMD EPYC), summing to 50 s.", "Its runs, timed or not, include those on the perfect crystal, and any on an element, but not those behind its hull of competing phases."]}}